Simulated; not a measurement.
{"formula": "Bi", "space_group": "Pm-3m", "property": "phonon spectrum", "method": {"name": "harmonic phonons by finite displacements in r²SCAN+rVV10", "program": "Our DFT code for the forces and phonopy 4.13 for the interpolation, with our own scripts for the force constants and sums", "known_error": "In our tests of r²SCAN, 11 of 136 crystals with a measured structure had an imaginary mode, and in 7 crystals whose lowest mode was at 20i to 73i cm⁻¹, VASP's lay within 9 cm⁻¹ of it."}, "notes": ["The force constants are from frozen waves at 6 distinct wavevectors, on a superlattice that is at least 11 Å across.", "The zone's boundary is listed only where a wave doubles the cell.", "r²SCAN can invent an imaginary mode in a magnetic metal: in our test it gave a stable ferromagnet (hcp Co) a large one, in two programs.", "The k-points can move a metal's low modes far: in our tests a denser mesh raised one by half in one metal, and made a large imaginary one real in another.", "The spectrum is that of this magnetic state, and weak moments that the real metal lacks could hide an instability.", "The dispersion's lines are in the reciprocal axes of the conventional cell, and run from Γ up to the wave that doubles the primitive cell. A point with * is interpolated, which is least sure for the lowest branches, and can make a real mode imaginary.", "A negative frequency is an imaginary one.", "The vibrations are calculated without spin–orbit coupling, which can shift them with such heavy atoms.", "The remaining notes are on the crystal's structure and ground state.", "A measured crystal that otherwise matches it is reported with a distortion to a lower symmetry, which the calculated one lacks.", "The ground state leaves out spin–orbit coupling, which may narrow or close its gap.", "Without spin–orbit coupling, the gap in r²SCAN+rVV10 of a compound of Pb, Bi or Po can be far wider than the real one, as it is in PbTe and Bi₂Te₃.", "r²SCAN+rVV10 can choose the wrong magnetic order, or give one to a crystal that really has none."], "caution": "Some of these results are doubtful; see the notes after them.", "values": {"has_imaginary_modes": true, "most_imaginary_frequency_cm-1": -96, "most_imaginary_at": "R", "highest_frequency_cm-1": 90, "frequencies_at_zone_boundary_cm-1": {"R": [-96, -96, -96], "X": [14, 14, 60], "M": [22, 51, 51]}, "dispersion_cm-1": {"(ζ, 0, 0)": {"ζ = 0": [0, 0, 0], "ζ = 1/8*": [-15, -15, 50], "ζ = 1/4*": [-20, -20, 76], "ζ = 3/8*": [-9, -9, 71], "ζ = 1/2": [14, 14, 60]}, "(ζ, ζ, 0)": {"ζ = 0": [0, 0, 0], "ζ = 1/8*": [-15, 45, 53], "ζ = 1/4": [26, 73, 83], "ζ = 3/8*": [34, 68, 73], "ζ = 1/2": [22, 51, 51]}, "(ζ, ζ, ζ)": {"ζ = 0": [0, 0, 0], "ζ = 1/8*": [46, 46, 58], "ζ = 1/4*": [76, 76, 90], "ζ = 3/8*": [-31, -31, 16], "ζ = 1/2": [-96, -96, -96]}}, "density_of_states": {"bin_width_cm-1": 5, "percent_of_modes": [0, 0, 1, 2, 2, 2, 4, 5, 5, 5, 7, 8, 10, 10, 10, 8, 10, 2, 0], "percent_imaginary": 8.2}, "mean_frequency_cm-1": null, "zero_point_energy_meV_per_atom": null, "vibrational_entropy_J_per_K_mol_atoms": null, "isochoric_heat_capacity_J_per_K_mol_atoms": null}, "structure": {"cell": {"a": 3.241}, "sites": [["Bi", "1a", 0, 0, 0]], "relaxed_in": "r²SCAN+rVV10", "starting_structure": "a calculated one from the Materials Project"}, "measured": ["The measured heat capacity is 25.5 J/(K·mol of atoms), at 298 K, from a thermochemical table, for the crystal whose published structure has space group R-3m (quoted by the CRC Handbook of Chemistry and Physics, 2000).", "The measured standard entropy is 56.7 J/(K·mol of atoms), at 298 K, from a thermochemical table, for the crystal whose published structure has space group R-3m (quoted by the CRC Handbook of Chemistry and Physics, 2000).", "The measured highest Raman-active phonon that isn't an LO mode is 97 cm⁻¹, by Raman spectroscopy, on a single crystal, for the crystal whose published structure has space group R-3m (Yu et al., arXiv:2311.01321, 2023).", "A measured heat capacity is at constant pressure, and so tends to lie above one at constant volume. It also includes any share of the spins and of the conduction electrons.", "A measured entropy includes any share of the spins and of the conduction electrons, and what expansion adds, which a value at a fixed volume leaves out.", "A measured frequency includes anharmonicity, which a harmonic one leaves out, and a mode that the measurement doesn't see can lie higher."], "ground_state": {"method": "r²SCAN+rVV10", "program": "our DFT code", "energy_above_hull_meV_per_atom": 48, "magnetic_order": "antiferromagnetic"}, "notes_on_the_results": {"notes": ["With so small a gap the electrons are smeared by 0.15 eV, as a metal's are, which can put some of them across it.", "There are imaginary modes at 1 of the 6 wavevectors that were calculated. The lowest calculated mode is 96i cm⁻¹ at R. So the crystal, as calculated, would distort at 0 K, unless zero-point motion prevents it. Heat can make such a structure stable, which harmonic phonons can't show.", "The sums over the modes don't count as values, since they need every mode to be real. With every imaginary mode, which is 8.2% of all, taken as a real one of the same size, the sums over the zone give a mean frequency of 57 cm⁻¹, a zero-point energy of 10.7 meV per atom, and at 298 K an entropy of 59.3 and a heat capacity of 24.8 J/(K·mol of atoms).", "The forces are those of its calculated antiferromagnetic order at 0 K.", "The remaining notes are on the crystal's structure and ground state.", "The crystal's relaxation began in space group P2_1/m with 4 atoms in the primitive cell, and ended within 0.03 Å of the higher symmetry of space group Pm-3m.", "Another structure of this formula, a measured one (COD 9009658) in space group R-3m, lies 48 meV per atom below the crystal."]}, "run_times": {"this_property": ["Our DFT code, r²SCAN+rVV10 single point, 3 runs (2 atoms, 3,456 k-points, spin-polarised): 7 to 11 s each on 4 vCPUs (AMD EPYC), summing to 26 s.", "Our DFT code, r²SCAN+rVV10 single point, 7 runs (spin-polarised): from 13 s (4 atoms, 1,728 k-points) to 75 s (8 atoms, 864 k-points) on 16 vCPUs (AMD EPYC), summing to 3.6 min.", "phonopy, phonon spectrum and thermal properties from given force constants (1 atom): 1 s on 4 vCPUs (Intel Xeon).", "phonopy, phonon density of states from given force constants (1 atom): 2 s on 4 vCPUs (AMD EPYC).", "phonopy, phonon dispersion from given force constants (1 atom): 1 s on 4 vCPUs (AMD EPYC).", "Together these used 60 vCPU-minutes."]}}